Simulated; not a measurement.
{"material": "amorphous SiO₂/largely crystalline HfO₂ with an oxide layer of 75% Mo and 25% Dy", "family": "dipole layers between amorphous silica and largely crystalline hafnia", "design": {"dopant": "Mo", "codopant": "Dy", "share": 25}, "added_cations_1e14_per_cm2": {"Dy": 1.81, "Mo": 5.44}, "method": "Learned potentials made this structure. NEP89 quenched the two films, and PET-MAD relaxed them, and then, with every mass set to 25 u, melted the middle of the stack at 5000 K, held it at 3200 K for 4.5 ps, cooled it to 1400 K in 9 ps and then to 100 K, and relaxed it. r²SCAN in our DFT code at 500 eV (PAW, Γ point, dipole correction) then relaxed it for up to 12 steps, towards 0.12 eV/Å. Atoms tagged 0 stayed where the potentials put them, and those tagged 2 moved as one body. The undoped stacks' and crystalline oxides' values were calculated beforehand in our DFT code, with the same PAW files. A threshold shift is the vacuum step of a blank, which is the same stack with a layer of HfO₂, less this stack's. The learned potential is poor for open 4f shells, so it melted Y in place of Dy, and only the DFT relaxation tells the two apart. There Dy is trivalent, with its 4f electrons held in the core, so their levels are left out of the gap.", "check_against_measurements": "This method missed its check: for six elements, differences between mean shifts were 0.32 V off, where 0.25 was allowed and predicting no change gives 0.44. That supports a large change's direction, and not its size. The other quantities are unchecked. Measured with Dy alone, in other stacks: about −0.25 V from a 1 nm cap, of which an unknown share reached the interface (Van Elshocht et al., Journal of Vacuum Science and Technology B 27, 209, 2009). No measured shift was compared for Mo.", "limits": "There is no silicon channel, gate metal or fixed charge, and the layer was put at the interface by hand. The potentials have no explicit long-range electrostatics. PET-MAD's energies favour large dipoles more than r²SCAN's do, so it probably exaggerates differences between layers. The slab's free faces can set its gap. The melt's height is fixed by an assumed volume for each oxide, which the added thickness mostly repeats.", "note": "This is one small glass. Its step scatters from glass to glass by 0.6 to 1.2 V, depending on the layer, so only the mean of many is a prediction. A state's shares are as our DFT code divides it among the atoms, and another division would give other shares.", "caution": "Some of these results are doubtful; see the notes after them.", "zero_of_the_shifts": "The blank only adds HfO₂ to HfO₂, which should shift nothing, yet its vacuum step lies 0.26 ± 0.05 V from that of the stack with no layer, for an unknown cause. So the zero of these shifts is unsure by about that much, and those from the blank were mostly more negative than the measured ones. This layer's mean shift is negative from the blank and positive from the stack with no layer, so the calculation doesn't show which way it moves a threshold.", "threshold_shift_of_all_cells_V": {"mean": -0.153, "standard_error": 0.077, "cells": 123, "mean_from_the_stack_with_no_layer": 0.105}, "r2SCAN": {"vacuum_step_hafnia_less_silica_eV": -1.233, "slab_gap_eV": 2.507, "highest_filled_state_shares": {"O": 0.95, "Si": 0.0, "Hf": 0.05, "Mo": 0.0, "Dy": 0.0}, "lowest_empty_state_shares": {"O": 0.39, "Si": 0.02, "Hf": 0.0, "Mo": 0.58, "Dy": 0.01}, "threshold_shift_V": 0.235, "largest_force_left_eV_per_angstrom": 0.061, "dopants": {"Dy": {"effective_coordination_number": 4.07, "oxygen_bond_angstrom": 2.167, "share_of_its_oxygens_on_Si": 0.56, "share_of_its_oxygens_on_Hf": 0.22}, "Mo": {"effective_coordination_number": 4.18, "oxygen_bond_angstrom": 1.794, "share_of_its_oxygens_on_Si": 0.17, "share_of_its_oxygens_on_Hf": 0.33}}, "Si_O_Si_bridges": 44, "oxygens_on_one_Si": 8, "O_O_bonds": 0}, "structure_from_the_learned_potentials": {"cell_angstrom": [10.5, 10.5, 31.0], "elements": "O O Si Si Si Si O Si O O O Si O O O O O O O O Si Si Si Si O O O O O O O Si O O O O O O Si O Si O O O Si Si Si Si O O Si Si Si O O O Si O O O O O O Si Si Si O O O O O O Hf O O O Hf O Hf O O Hf Hf O Hf O O O O Hf O Hf Hf O O O O O O O O O O O O O O O O Hf O O Hf Hf O Hf O O O O Hf Hf Hf O Hf Hf Hf Hf O O O O O O Hf O O O O Hf Hf O O Hf O Mo Mo O O Mo O Dy O O Mo O Mo O O O O O O Dy Mo O O O O O O O O", "tags": "01000011111001110101001001000010001001101101101111101111101100010011000011211122222122212221112211222121211111121222211212121221121122211211212111111111111111111111111111111", "positions_angstrom": [[1.488, 1.186, 7.203], [3.444, 0.985, 10.54], [5.208, 3.607, 6.547], [2.001, 6.512, 8.768], [0.108, 1.765, 7.897], [2.524, 10.424, 6.977], [9.096, 2.977, 11.367], [6.636, 0.705, 12.275], [1.294, 2.38, 11.581], [3.814, 3.068, 11.948], [4.509, 2.67, 14.431], [10.142, 4.735, 8.197], [2.964, 9.984, 8.495], [0.151, 8.996, 13.515], [5.241, 9.407, 9.956], [5.372, 10.372, 12.718], [0.076, 7.246, 5.403], [8.685, 7.401, 13.037], [6.92, 10.474, 6.415], [9.937, 3.642, 15.536], [5.449, 0.636, 6.749], [6.545, 5.991, 6.688], [4.915, 5.842, 11.991], [3.738, 6.014, 6.412], [5.057, 3.62, 8.163], [6.758, 3.758, 10.05], [7.717, 6.801, 5.932], [5.443, 2.107, 6.07], [2.614, 6.814, 5.579], [1.752, 9.341, 6.045], [2.258, 7.133, 10.207], [5.653, 4.68, 9.226], [9.348, 0.839, 7.388], [1.266, 7.563, 7.771], [7.582, 8.183, 10.74], [9.539, 5.99, 7.376], [3.376, 6.123, 7.996], [0.757, 6.783, 12.321], [8.215, 4.163, 10.624], [9.103, 8.836, 6.518], [3.141, 1.839, 14.727], [0.108, 1.712, 9.479], [10.342, 3.314, 7.417], [9.971, 0.482, 11.65], [5.076, 3.15, 12.985], [9.23, 7.217, 6.332], [2.798, 1.841, 11.769], [7.587, 7.038, 11.884], [4.83, 5.412, 10.409], [9.122, 4.492, 9.368], [10.322, 1.954, 11.028], [4.172, 0.146, 9.374], [2.253, 7.242, 11.827], [6.334, 2.286, 12.474], [8.029, 5.531, 11.463], [0.367, 1.079, 16.85], [10.27, 7.358, 13.481], [7.96, 9.428, 8.612], [2.802, 1.072, 13.254], [7.196, 0.343, 10.791], [6.523, 4.466, 6.121], [3.907, 4.44, 5.984], [3.986, 0.092, 6.229], [6.924, 9.456, 9.944], [1.427, 7.761, 6.155], [8.323, 10.082, 7.186], [5.486, 4.688, 12.973], [3.408, 6.225, 12.412], [5.176, 6.732, 6.221], [1.083, 5.178, 8.808], [6.45, 5.825, 8.339], [5.37, 0.556, 8.368], [4.184, 1.88, 21.524], [3.419, 3.384, 20.61], [7.486, 4.201, 23.775], [7.127, 8.346, 20.601], [5.69, 9.622, 20.112], [7.961, 5.485, 19.722], [7.487, 7.982, 25.154], [0.491, 6.735, 23.572], [3.986, 4.207, 23.784], [5.737, 5.318, 24.058], [3.984, 7.985, 25.159], [5.246, 6.626, 19.483], [5.737, 0.074, 24.066], [0.486, 4.206, 23.784], [9.236, 1.436, 25.546], [7.874, 0.373, 13.297], [2.235, 1.441, 25.554], [3.986, 2.737, 25.178], [5.736, 1.438, 25.544], [0.509, 6.498, 21.395], [7.386, 1.681, 21.439], [9.116, 0.211, 21.955], [2.236, 9.133, 25.59], [2.236, 3.886, 25.597], [5.476, 1.496, 17.706], [9.418, 7.79, 21.26], [9.233, 3.881, 25.596], [0.489, 9.46, 23.774], [3.979, 1.488, 23.591], [2.598, 9.739, 18.327], [2.235, 6.691, 25.537], [2.958, 5.895, 19.484], [7.485, 1.483, 23.589], [7.6, 2.814, 19.487], [4.115, 0.612, 19.858], [4.115, 8.586, 20.913], [1.439, 4.648, 17.223], [3.528, 0.864, 17.756], [2.308, 2.312, 18.143], [3.974, 6.736, 23.573], [2.349, 9.699, 20.27], [0.488, 7.983, 25.158], [5.738, 9.129, 25.586], [2.236, 0.079, 24.071], [7.486, 9.456, 23.767], [1.636, 7.973, 20.779], [5.708, 5.826, 21.92], [3.984, 9.46, 23.774], [9.0, 9.461, 20.301], [0.486, 2.736, 25.178], [3.95, 6.579, 21.252], [9.237, 6.686, 25.526], [0.31, 1.462, 21.522], [9.236, 5.317, 24.058], [2.236, 5.323, 24.062], [7.575, 6.507, 21.309], [9.406, 9.164, 18.34], [5.739, 3.883, 25.596], [5.864, 2.851, 21.676], [2.27, 0.603, 21.87], [5.734, 6.689, 25.524], [0.488, 1.488, 23.591], [7.486, 2.734, 25.174], [2.273, 5.59, 21.979], [9.274, 5.338, 21.922], [9.235, 9.126, 25.584], [0.788, 3.051, 20.51], [9.305, 4.068, 20.007], [9.238, 0.073, 24.067], [0.374, 5.425, 19.664], [7.484, 6.73, 23.57], [2.085, 3.992, 19.319], [7.412, 0.282, 19.9], [0.543, 3.114, 16.671], [9.949, 10.058, 16.828], [6.001, 7.02, 12.307], [8.279, 0.889, 17.3], [4.305, 5.963, 18.076], [7.258, 3.425, 16.736], [0.976, 6.777, 16.794], [4.233, 4.258, 17.909], [9.106, 2.705, 21.547], [7.163, 2.144, 17.818], [3.162, 6.875, 16.987], [9.667, 0.04, 13.442], [5.81, 6.376, 16.909], [5.461, 8.628, 15.181], [0.102, 6.71, 14.897], [9.068, 9.969, 15.298], [3.479, 0.542, 15.665], [5.738, 0.246, 21.903], [3.905, 9.502, 13.836], [6.263, 8.111, 16.657], [7.941, 8.014, 16.47], [2.661, 8.676, 12.374], [1.983, 2.711, 15.36], [5.709, 9.155, 18.053], [0.387, 10.477, 20.148], [0.762, 8.953, 16.44], [10.0, 3.218, 18.182], [0.013, 1.328, 14.081]]}, "structure_after_r2SCAN": {"cell_angstrom": [10.5, 10.5, 31.0], "elements": "O O Si Si Si Si O Si O O O Si O O O O O O O O Si Si Si Si O O O O O O O Si O O O O O O Si O Si O O O Si Si Si Si O O Si Si Si O O O Si O O O O O O Si Si Si O O O O O O Hf O O O Hf O Hf O O Hf Hf O Hf O O O O Hf O Hf Hf O O O O O O O O O O O O O O O O Hf O O Hf Hf O Hf O O O O Hf Hf Hf O Hf Hf Hf Hf O O O O O O Hf O O O O Hf Hf O O Hf O Mo Mo O O Mo O Dy O O Mo O Mo O O O O O O Dy Mo O O O O O O O O", "tags": "01000011111001110101001001000010001001101101101111101111101100010011000011211122222122212221112211222121211111121222211212121221121122211211212111111111111111111111111111111", "positions_angstrom": [[1.488, 1.186, 7.203], [3.442, 0.991, 10.539], [5.208, 3.607, 6.547], [2.001, 6.512, 8.768], [0.108, 1.765, 7.897], [2.524, 10.424, 6.977], [9.089, 2.966, 11.365], [6.628, 0.711, 12.282], [1.276, 2.372, 11.584], [3.778, 3.076, 11.958], [4.448, 2.666, 14.448], [10.142, 4.735, 8.197], [2.964, 9.984, 8.495], [0.145, 8.967, 13.546], [5.238, 9.411, 9.955], [5.376, 10.35, 12.714], [0.076, 7.246, 5.403], [8.684, 7.406, 13.026], [6.92, 10.474, 6.415], [9.866, 3.55, 15.545], [5.449, 0.636, 6.749], [6.545, 5.991, 6.688], [4.908, 5.843, 11.995], [3.738, 6.014, 6.412], [5.057, 3.62, 8.163], [6.761, 3.76, 10.046], [7.717, 6.801, 5.932], [5.443, 2.107, 6.07], [2.614, 6.814, 5.579], [1.752, 9.341, 6.045], [2.253, 7.136, 10.203], [5.653, 4.68, 9.226], [9.348, 0.839, 7.388], [1.266, 7.563, 7.771], [7.58, 8.188, 10.74], [9.539, 5.99, 7.376], [3.376, 6.123, 7.996], [0.758, 6.778, 12.322], [8.219, 4.158, 10.622], [9.103, 8.836, 6.518], [3.09, 1.819, 14.75], [0.102, 1.705, 9.48], [10.342, 3.314, 7.417], [9.97, 0.467, 11.671], [5.029, 3.148, 13.007], [9.23, 7.217, 6.332], [2.781, 1.837, 11.771], [7.59, 7.035, 11.874], [4.83, 5.403, 10.415], [9.123, 4.495, 9.367], [10.308, 1.932, 11.033], [4.172, 0.146, 9.374], [2.243, 7.258, 11.819], [6.282, 2.284, 12.483], [8.037, 5.53, 11.456], [0.262, 0.952, 16.856], [10.262, 7.335, 13.483], [7.96, 9.428, 8.612], [2.786, 1.07, 13.256], [7.187, 0.351, 10.793], [6.523, 4.466, 6.121], [3.907, 4.44, 5.984], [3.986, 0.092, 6.229], [6.923, 9.463, 9.944], [1.427, 7.761, 6.155], [8.323, 10.082, 7.186], [5.438, 4.688, 12.998], [3.409, 6.259, 12.409], [5.176, 6.732, 6.221], [1.083, 5.178, 8.808], [6.45, 5.825, 8.339], [5.37, 0.556, 8.368], [4.058, 1.693, 21.549], [3.286, 3.205, 20.663], [7.364, 4.024, 23.798], [7.003, 8.182, 20.628], [5.564, 9.444, 20.144], [7.85, 5.347, 19.736], [7.365, 7.805, 25.177], [0.369, 6.558, 23.596], [3.864, 4.03, 23.808], [5.615, 5.14, 24.081], [3.863, 7.808, 25.183], [5.103, 6.534, 19.497], [5.615, -0.104, 24.09], [0.364, 4.029, 23.807], [9.114, 1.259, 25.57], [7.873, 0.414, 13.296], [2.113, 1.264, 25.577], [3.864, 2.56, 25.201], [5.615, 1.261, 25.568], [0.39, 6.344, 21.42], [7.261, 1.512, 21.47], [8.995, 0.04, 21.979], [2.115, 8.956, 25.614], [2.114, 3.708, 25.62], [5.364, 1.394, 17.73], [9.291, 7.625, 21.273], [9.111, 3.704, 25.619], [0.367, 9.283, 23.798], [3.857, 1.311, 23.614], [2.478, 9.616, 18.325], [2.113, 6.514, 25.561], [2.833, 5.749, 19.523], [7.363, 1.306, 23.612], [7.461, 2.665, 19.52], [4.006, 0.449, 19.862], [3.971, 8.444, 20.962], [1.302, 4.509, 17.292], [3.412, 0.75, 17.779], [2.186, 2.182, 18.179], [3.852, 6.559, 23.597], [2.216, 9.542, 20.269], [0.366, 7.806, 25.182], [5.616, 8.952, 25.609], [2.114, -0.098, 24.095], [7.364, 9.279, 23.791], [1.492, 7.817, 20.756], [5.59, 5.664, 21.933], [3.863, 9.283, 23.798], [8.863, 9.301, 20.322], [0.364, 2.559, 25.202], [3.836, 6.432, 21.278], [9.116, 6.509, 25.549], [0.186, 1.299, 21.543], [9.114, 5.14, 24.081], [2.114, 5.146, 24.086], [7.464, 6.35, 21.335], [9.25, 9.037, 18.362], [5.618, 3.706, 25.62], [5.733, 2.665, 21.705], [2.149, 0.428, 21.886], [5.613, 6.512, 25.548], [0.366, 1.311, 23.615], [7.364, 2.557, 25.198], [2.151, 5.435, 21.996], [9.155, 5.164, 21.941], [9.113, 8.949, 25.607], [0.653, 2.894, 20.531], [9.181, 3.914, 20.03], [9.116, -0.104, 24.09], [0.248, 5.27, 19.688], [7.363, 6.552, 23.594], [1.973, 3.851, 19.377], [7.278, 0.121, 19.924], [0.431, 2.988, 16.702], [9.809, 9.949, 16.854], [6.01, 7.003, 12.302], [8.161, 0.733, 17.331], [4.159, 5.844, 18.1], [7.18, 3.285, 16.754], [0.822, 6.63, 16.834], [4.108, 4.138, 17.939], [8.982, 2.532, 21.561], [7.058, 2.01, 17.843], [2.981, 6.74, 17.039], [9.654, 0.013, 13.467], [5.659, 6.287, 16.922], [5.322, 8.546, 15.2], [0.067, 6.633, 14.88], [8.989, 9.909, 15.278], [3.426, 0.504, 15.665], [5.617, 0.061, 21.929], [3.878, 9.515, 13.821], [6.149, 8.001, 16.654], [7.826, 7.924, 16.429], [2.623, 8.703, 12.35], [1.92, 2.658, 15.404], [5.615, 9.022, 18.061], [0.26, 10.327, 20.166], [0.602, 8.815, 16.503], [9.841, 3.068, 18.184], [0.015, 1.28, 14.12]]}, "notes_on_the_results": {"known_limit": "Where our DFT code holds a lanthanide's 4f shell in the core, it uses pslibrary's PAW files with an added f projector. That projector was set by agreement with VASP, so a repeat in VASP isn't wholly independent. "}, "run_times": ["melt and quench of 2 cells with the learned potential PET-MAD, 64 runs (173 atoms): 3,286 to 8,444 s each on 4 vCPUs (AMD EPYC, Intel Xeon).", "r²SCAN relaxation in our DFT code, 126 runs (173 atoms): 131 to 970 s each on 16 vCPUs (AMD EPYC, Intel Xeon).", "HSE06 single point in our DFT code, 4 runs (173 atoms): 811 to 1,374 s each on 16 vCPUs (AMD EPYC, Intel Xeon)."]}